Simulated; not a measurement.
{"formula": "SrLaAuSn", "space_group": "F-43m", "property": "Bader charges", "method": {"name": "r²SCAN, with Bader's analysis of the density", "program": "our DFT code", "known_error": "In our tests on over 100 crystals, our DFT code's and VASP's mean charges of an element differed by 0.01 e in the median, and by about 0.3 e at most, in perchlorates, where our DFT code's match a calculation with all the electrons."}, "notes": ["A Bader charge is not an oxidation state: in a salt it's usually smaller, and in an alloy it also counts how the atoms share the space.", "Our own script averages the atoms' charges, and gives any maximum of the density on a bond between two like atoms of a non-metal or metalloid to those atoms.", "Electrons between the atoms, as in an electride, count as an atom's unless the density has a maximum there.", "The values leave out spin–orbit coupling."], "caution": "The crystal's structure or ground state is in some doubt; see the notes after the results.", "values": {"mean_charges_e": {"Sr": 1.35, "La": 1.48, "Au": -1.25, "Sn": -1.58}, "mean_basin_volumes_Å3": {"Sr": 19.6, "La": 25.0, "Au": 34.5, "Sn": 40.4}}, "structure": {"cell": {"a": 7.819}, "sites": [["Sr", "4a", 0, 0, 0], ["La", "4b", 0.5, 0.5, 0.5], ["Au", "4c", 0.25, 0.25, 0.25], ["Sn", "4d", 0.75, 0.75, 0.75]], "relaxed_in": "r²SCAN", "starting_structure": "a calculated one from the Alexandria database"}, "ground_state": {"method": "r²SCAN", "program": "our DFT code", "energy_above_hull_meV_per_atom": 51, "magnetic_order": "none"}, "notes_on_the_results": {"notes": ["The remaining notes are on the crystal's structure and ground state.", "The ground state's bands, in r²SCAN, touch or overlap only slightly, and that functional can close a real gap."]}, "run_times": {"this_property": ["Our DFT code, r²SCAN single point with Bader charges (4 atoms, 7×7×7 k-mesh): 7 s on 4 vCPUs (AMD EPYC)."]}}